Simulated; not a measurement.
{"material": "amorphous Al₆₂Si₃₀Ba₈ oxynitride with 34% N", "nominal_atomic_percent": {"Al": 26.09, "Ba": 3.37, "N": 19.69, "O": 38.22, "Si": 12.63}, "how_its_cells_were_made": "The learned potential PET-MAD-S 1.6 cooled 6 melts of about 100 atoms (starting temperature 3800 to 4200 K) at 84 to 93 K/ps, with its pressure corrected to DFT's, to 45% of their starting temperature, and then to 300 K in a few ps. VASP, in r²SCAN+rVV10 without spin, then relaxed each glass's atoms and volume at 0 K. Springs kept the hot anions from pairing. So fast a quench leaves more disorder than a real glass has, and the composition may really crystallise or unmix.", "cell": "Number 6 of 6. One cell's values scatter about the glass's.", "atoms_in_the_cell": {"Al": 26, "Ba": 3, "N": 20, "O": 38, "Si": 13}, "structure": {"method": "A learned potential's quench, last relaxed in r²SCAN+rVV10 by our DFT code.", "cubic_cell_side_angstrom": 10.522, "positions_angstrom": {"Al": [[9.24, 7.71, 7.95], [9.95, 8.87, 0.31], [6.79, 6.8, 2.19], [0.67, 7.15, 2.36], [8.99, 0.06, 8.44], [5.82, 5.11, 7.34], [2.78, 3.96, 7.37], [5.74, 8.09, 4.49], [7.23, 5.32, 5.21], [2.5, 8.76, 4.32], [2.5, 8.62, 1.38], [3.8, 6.22, 3.09], [4.62, 3.34, 4.69], [8.8, 4.28, 8.28], [5.07, 3.97, 9.68], [9.52, 9.96, 5.82], [10.33, 10.04, 3.21], [0.98, 6.28, 5.93], [7.13, 9.32, 9.91], [1.59, 9.54, 6.7], [2.96, 5.8, 0.37], [8.82, 3.82, 0.94], [1.75, 1.32, 5.14], [4.27, 8.62, 9.61], [3.45, 6.93, 7.56], [10.3, 5.98, 9.98]], "Ba": [[8.11, 2.38, 5.63], [3.62, 1.87, 1.25], [4.66, 0.7, 7.31]], "N": [[8.9, 9.02, 9.4], [4.09, 9.32, 0.82], [2.93, 2.94, 5.72], [10.04, 3.95, 2.32], [2.29, 5.67, 7.02], [1.66, 2.41, 3.54], [7.27, 6.94, 4.34], [5.76, 8.99, 8.72], [9.84, 4.09, 9.92], [2.47, 6.75, 1.9], [0.79, 4.85, 4.72], [2.74, 8.9, 8.01], [7.52, 0.97, 3.33], [1.77, 3.0, 8.69], [8.1, 2.11, 0.76], [1.33, 8.99, 2.81], [9.84, 6.6, 3.4], [8.67, 6.17, 9.02], [3.21, 7.09, 9.6], [5.2, 6.81, 7.04]], "O": [[4.92, 0.18, 2.94], [5.56, 2.3, 10.05], [8.51, 4.51, 4.37], [10.24, 7.18, 0.83], [7.74, 8.08, 7.04], [9.98, 3.19, 7.28], [7.72, 5.27, 1.01], [7.37, 0.56, 9.14], [5.7, 9.15, 5.89], [10.25, 1.14, 8.97], [7.54, 3.11, 8.75], [3.86, 4.33, 0.32], [7.59, 4.9, 6.93], [6.97, 7.51, 0.41], [10.4, 9.23, 7.16], [0.13, 0.37, 4.78], [3.4, 4.64, 3.84], [6.12, 5.37, 9.37], [10.05, 1.24, 2.43], [9.71, 6.84, 6.08], [5.55, 1.69, 5.18], [1.41, 5.17, 10.41], [5.32, 5.97, 2.37], [9.2, 9.8, 1.68], [2.66, 10.26, 5.28], [8.44, 0.31, 6.79], [6.66, 10.21, 0.9], [1.58, 7.97, 5.58], [3.97, 7.73, 4.11], [1.28, 1.03, 6.9], [4.53, 3.96, 7.97], [1.32, 8.99, 10.49], [0.48, 7.2, 8.75], [5.69, 4.49, 5.47], [5.21, 2.74, 3.07], [1.2, 2.59, 0.83], [9.2, 8.97, 4.4], [6.13, 8.48, 2.75]], "Si": [[9.93, 4.92, 3.7], [7.39, 6.12, 10.11], [5.45, 9.63, 1.81], [6.15, 8.22, 7.22], [1.81, 8.05, 9.16], [8.37, 0.86, 1.9], [2.09, 3.83, 4.47], [7.18, 2.0, 9.86], [0.48, 2.58, 2.34], [0.95, 3.62, 10.06], [8.96, 7.35, 4.63], [0.52, 2.09, 7.94], [5.93, 1.35, 3.6]]}}, "density": {"method": "The volume that VASP's r²SCAN+rVV10 gave after the learned potential's quench.", "known_error": "It was 4% from the measured density (root mean square) in 45 oxide glasses and dense films.", "g_per_cm3": 3.37}, "thermal_conductivity": {"method": "Calculated by the harmonic theory of Allen and Feldman, in r²SCAN+rVV10 without spin, by our plane-wave PAW DFT code. That relaxed the cell's atoms again at its volume, to 0.003 eV/Å, and found its force constants by perturbation theory, at 500 eV and Γ. They were interpolated to 4×4×4 wavevectors, with the long-ranged forces of the Born charges. A mode's diffusivity sums its couplings to the others by the heat flux, and we gave that sum's delta function a Gaussian's standard deviation of 1.6 meV, which is four spacings of the lower half of the modes. The modes have Bose–Einstein statistics, and the structure is frozen at every temperature. Anharmonicity, the long free paths of sound waves, any electrons' heat and a film's interfaces are left out.", "known_error": "It usually reads low, and it failed its check on films. For about 55 bulk oxide glasses at room temperature, it gave a median 0.8 of the measured value, and 0.65 to 1.1 for eight in ten. About a quarter of those were measured as diffusivities, which we multiplied by our own heat capacities. For 19 oxide and nitride films the median was 0.8 too, but that range was 0.5 to 1.6, and it predicted the changes between one laboratory's films no better than assuming none. In–Zn and In–Ga–Zn oxides read 0.45 to 0.75, and no oxide of Hf or Zr could be checked. Other temperatures are nearly unchecked, and the cold values can be much lower still, as Si₃N₄'s was at 100 K.", "at_300_k_w_per_m_k": 1.17, "along_x_y_and_z_at_300_k_w_per_m_k": [1.18, 1.1, 1.24], "by_temperature_w_per_m_k": {"100 K": 0.452, "150 K": 0.717, "200 K": 0.916, "250 K": 1.06, "300 K": 1.17, "400 K": 1.31, "500 K": 1.4, "600 K": 1.45}}, "dielectric_response": {"method": "Perturbation theory in r²SCAN+rVV10 by our DFT code, on a shifted 2×2×2 mesh, with the ions' part from the harmonic modes at Γ. One soft mode can dominate that part in a cell.", "known_error": "These weren't themselves checked against measurements. In 356 oxide cells both constants were a median 2% above those of a method in VASP, whose static constant erred by about 25% against measured oxides. That one was 1.6 to 1.8 times too high for five of nine films with much La or Zr, and only 0.4 to 0.6 of the four highest measured constants, those of Nb₂O₅, SrTa₂O₆, LaLuO₃ and a bismuth borate.", "electronic_dielectric_constant": 3.27, "static_dielectric_constant": 9.26, "mean_born_charges_e": {"Al": 2.74, "Ba": 2.74, "N": -2.25, "O": -1.97, "Si": 3.1}}, "run_times": ["r²SCAN+rVV10 relaxation, perturbation theory with a field and Allen–Feldman sums in our DFT code (100 atoms): 373 s on 16 vCPUs (AMD EPYC)."]}